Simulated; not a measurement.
{"material": "Ni(001) on KBr(110) (rock salt structure)", "family": "metal films on oxides and halides", "design": {"metal": "Ni(001)", "substrate": "KBr(110)"}, "interface": "Ni(001) on KBr(110) (rock salt structure)", "metal_structure": "fcc", "model": "A clean film on a clean face, at 0 K. It is strained to a common cell with at least six of its atoms to a layer, and never to a smaller one or a multiple of that, even where the two lattices match, so it usually meets the face at many different sites. The work of adhesion is the work to part them, or twice the metal's surface energy if that is less. The contact angle follows from it by the Young–Dupré equation.", "method": "r²SCAN+rVV10 with PAW at 450 eV, in the DFT code. The learned potential PET-MAD searched for the face's reconstruction and the film's placing, and DFT relaxed the lowest that it found, with the ceramic's lower half held and the film's outer layers rigid. There is no dipole correction. Each material's crystal and surface energy, and an insulator's band edges, were calculated once beforehand, and aren't among this design's timed runs.", "check_against_measurements": {"summary": "The work of adhesion was compared with published wetting, mostly read at second hand (Harding 1970, Ogino 1973, Li 1992, Gladkikh 2015, and others). Nearly all is of liquid drops, whose works were divided by 0.78, the median ratio of the liquids' measured tensions to the calculated surface energies. On 46 pairs, changes were 0.73 J/m² off, against 0.84 for predicting none, but changes of substrate alone were no better than predicting none, and Fe, Co and Ni on silica came out about 1 J/m² too low. So the least change is supported only for a change of metal. A single contact angle, fitted to all pairs, does better, at 0.60. Pairs that reacted in the laboratory were left out, though some are allowed here, such as Ti on MgO. The angle was not scored, and the height and the barrier are unchecked. Three pairs that were found later, on Y₂O₃ and BaTiO₃, were missed by 0.4 to 0.6 J/m², and leave those figures nearly as they are. Only 16 of the listed crystals were compared, so the rest are unchecked, as are films of Sb, Bi and compounds.", "properties": {"work of adhesion": {"bar": "missed, with an error in a change of 0.73 J/m² where at most 0.45 was allowed, and 73% of signs right where 80% were needed", "least_change_taken_as_resolved": "0.8 J/m²"}}, "failed": {"a work of adhesion's change between two substrates": "an error in a change of 0.68 J/m², against a bar of 0.45 and 0.60 for predicting no change"}}, "known_limit": "The work to part is the strained film's, while the metal's surface energy is the unstrained one. The contact angle, the cap on the work of adhesion and any interface energy therefore mix the two, and may be biased where the strain changes the film's area by over 5%, as it does in this cell. The size of that bias wasn't calculated.", "warnings": ["The pair was screened for reactions by a potential with no spin, which can miss this metal's."], "work_of_adhesion_J_per_m2": 0.66, "work_to_part_J_per_m2": 0.66, "work_to_part_before_sides_relax_J_per_m2": 0.75, "work_to_part_by_PET_MAD_J_per_m2": 0.4, "given_back_as_sides_relax_J_per_m2": {"film": 0.06, "ceramic": 0.04}, "contact_angle_degrees": 141, "metal_surface_energy_J_per_m2": 2.91, "ceramic_surface_energy_mean_of_both_faces_J_per_m2": 0.32, "first_layer_above_highest_ceramic_atom_angstrom": 2.29, "first_layer_to_nearest_ceramic_atom": {"Ni–Br": {"least_angstrom": 2.47, "mean_angstrom": 3.33, "film_atoms": 19, "film_atoms_near_the_least": 7, "near_means_within_angstrom": 0.35}, "Ni–K": {"least_angstrom": 2.96, "mean_angstrom": 3.58, "film_atoms": 19, "film_atoms_near_the_least": 6, "near_means_within_angstrom": 0.35}}, "in_the_top_angstrom_of_a_cell_of_the_bare_face": "1 Br and 1 K", "area_angstrom2": 120.9, "film_principal_strains": [0.0388, 0.0191], "angle_as_laid_between_film_shortest_in_plane_bond_and_face_shortest_repeat_degrees": 15.8, "k_mesh": [3, 2, 1], "electron_barrier_with_HSE06_edges_eV": 1.84, "ceramic_HSE06_gap_on_its_mesh_eV": 5.69, "barrier_range_over_the_middle_atoms_eV": 0.69, "barrier_definition": "The bulk's HSE06 conduction edge, lined up on the electrostatic potential at the slab's middle atoms, less the slab's r²SCAN+rVV10 Fermi level. The range is the span of those atoms' line-ups. That span is between single sites of a thin, relaxed slab, and isn't the mean's error. In 173 test designs the innermost atoms alone moved the mean by at most about 0.25 eV.", "bulk_HSE06_and_r2SCAN_edges_seconds_on_16_CPUs": 6, "crystals": ["KBr is indexed in Fm-3m, with a = 6.537 Å, as DFT relaxed it. It started from the Crystallography Open Database's entry 9008650, which PET-MAD relaxed first."], "structure_relaxed_by_PET_MAD": {"cell_angstrom": [[4.622, 6.537, 0.0], [-13.866, 6.537, 0.0], [0.0, 0.0, 25.549]], "elements": ["Br", "Br", "Br", "Br", "K", "K", "K", "K", "Br", "Br", "Br", "Br", "K", "K", "K", "K", "Br", "Br", "Br", "Br", "K", "K", "K", "K", "Br", "Br", "Br", "Br", "K", "K", "K", "K", "Ni", "Ni", "Ni", "Ni", "Ni", "Ni", "Ni", "Ni", "Ni", "Ni", "Ni", "Ni", "Ni", "Ni", "Ni", "Ni", "Ni", "Ni", "Ni", "Ni", "Ni", "Ni", "Ni", "Ni", "Ni", "Ni", "Ni", "Ni", "Ni", "Ni", "Ni", "Ni", "Ni", "Ni", "Ni", "Ni", "Ni", "Ni", "Ni", "Ni", "Ni", "Ni", "Ni", "Ni", "Ni", "Ni", "Ni", "Ni", "Ni", "Ni", "Ni", "Ni", "Ni", "Ni", "Ni", "Ni", "Ni", "Ni", "Ni", "Ni", "Ni", "Ni", "Ni", "Ni", "Ni", "Ni", "Ni", "Ni", "Ni", "Ni", "Ni", "Ni", "Ni", "Ni", "Ni", "Ni"], "positions_angstrom": [[-9.24, 9.803, 5.5], [-4.618, 9.803, 5.5], [0.005, 3.266, 5.5], [-4.618, 3.266, 5.5], [-9.247, 6.532, 5.529], [-4.625, 6.532, 5.529], [-9.247, 13.068, 5.529], [-0.003, 6.532, 5.529], [-6.933, 6.537, 7.754], [-2.311, 6.537, 7.754], [-11.555, 6.537, 7.754], [2.311, 6.537, 7.754], [-6.933, 9.805, 7.754], [-6.933, 3.268, 7.754], [2.311, 3.268, 7.754], [-2.311, 3.268, 7.754], [-9.256, 9.794, 10.048], [-4.649, 9.804, 10.078], [0.002, 3.252, 10.078], [-4.641, 3.265, 10.081], [-9.315, 6.528, 10.123], [-4.668, 6.53, 10.189], [0.006, -0.015, 10.151], [0.012, 6.522, 10.211], [-7.397, 6.572, 12.835], [-2.362, 6.513, 12.49], [-11.675, 6.504, 12.758], [2.532, 6.46, 12.8], [-6.983, 9.797, 12.286], [-2.34, 9.775, 12.313], [-11.539, 9.744, 12.292], [-2.326, 3.258, 12.304], [-5.214, 15.156, 15.095], [-5.91, 12.676, 14.959], [-6.632, 10.281, 15.172], [-2.766, 14.464, 14.984], [-7.642, 15.813, 15.16], [-8.347, 13.414, 14.957], [-9.053, 10.928, 15.091], [-10.025, 16.495, 15.116], [-10.801, 14.134, 14.945], [-11.512, 11.632, 14.983], [-12.495, 17.145, 15.133], [-13.264, 14.809, 15.096], [-9.329, 18.869, 15.058], [-14.875, 17.814, 15.104], [-15.649, 15.475, 15.151], [-11.758, 19.581, 14.915], [-3.465, 11.956, 14.951], [-18.103, 16.131, 15.102], [-14.181, 20.292, 15.056], [-3.607, 15.932, 16.679], [-4.343, 13.544, 16.626], [-5.049, 11.202, 16.65], [-5.803, 8.714, 16.682], [-6.047, 16.692, 16.677], [-6.766, 14.226, 16.663], [-7.512, 11.868, 16.665], [-8.47, 17.377, 16.686], [-9.222, 14.885, 16.651], [-9.932, 12.543, 16.622], [-10.92, 18.054, 16.66], [-11.619, 15.597, 16.666], [-12.358, 13.22, 16.642], [-13.326, 18.749, 16.658], [-14.069, 16.312, 16.714], [-14.813, 13.874, 16.664], [-15.783, 19.41, 16.646], [-16.524, 17.028, 16.672], [-17.228, 14.567, 16.662], [-5.193, 15.108, 18.316], [-5.922, 12.7, 18.316], [-6.652, 10.292, 18.316], [-2.76, 14.42, 18.316], [-7.625, 15.796, 18.316], [-8.355, 13.388, 18.316], [-9.085, 10.98, 18.316], [-10.058, 16.484, 18.316], [-10.788, 14.076, 18.316], [-11.518, 11.668, 18.316], [-12.491, 17.172, 18.316], [-13.22, 14.764, 18.316], [-9.328, 18.892, 18.316], [-14.923, 17.86, 18.316], [-15.653, 15.452, 18.316], [-11.761, 19.58, 18.316], [-3.49, 12.012, 18.316], [-18.086, 16.14, 18.316], [-14.194, 20.268, 18.316], [-3.611, 15.968, 20.049], [-4.341, 13.56, 20.049], [-5.071, 11.152, 20.049], [-5.801, 8.743, 20.049], [-6.044, 16.656, 20.049], [-6.774, 14.248, 20.049], [-7.504, 11.84, 20.049], [-8.477, 17.344, 20.049], [-9.206, 14.936, 20.049], [-9.936, 12.528, 20.049], [-10.909, 18.032, 20.049], [-11.639, 15.624, 20.049], [-12.369, 13.216, 20.049], [-13.342, 18.72, 20.049], [-14.072, 16.312, 20.049], [-14.802, 13.904, 20.049], [-15.775, 19.408, 20.049], [-16.504, 17.0, 20.049], [-17.234, 14.592, 20.049]]}, "structure_relaxed_by_DFT": {"cell_angstrom": [[4.622, 6.537, 0.0], [-13.866, 6.537, 0.0], [0.0, 0.0, 25.549]], "elements": ["Br", "Br", "Br", "Br", "K", "K", "K", "K", "Br", "Br", "Br", "Br", "K", "K", "K", "K", "Br", "Br", "Br", "Br", "K", "K", "K", "K", "Br", "Br", "Br", "Br", "K", "K", "K", "K", "Ni", "Ni", "Ni", "Ni", "Ni", "Ni", "Ni", "Ni", "Ni", "Ni", "Ni", "Ni", "Ni", "Ni", "Ni", "Ni", "Ni", "Ni", "Ni", "Ni", "Ni", "Ni", "Ni", "Ni", "Ni", "Ni", "Ni", "Ni", "Ni", "Ni", "Ni", "Ni", "Ni", "Ni", "Ni", "Ni", "Ni", "Ni", "Ni", "Ni", "Ni", "Ni", "Ni", "Ni", "Ni", "Ni", "Ni", "Ni", "Ni", "Ni", "Ni", "Ni", "Ni", "Ni", "Ni", "Ni", "Ni", "Ni", "Ni", "Ni", "Ni", "Ni", "Ni", "Ni", "Ni", "Ni", "Ni", "Ni", "Ni", "Ni", "Ni", "Ni", "Ni", "Ni", "Ni", "Ni"], "positions_angstrom": [[-9.24, 9.803, 5.5], [-4.618, 9.803, 5.5], [0.005, 3.266, 5.5], [-4.618, 3.266, 5.5], [-9.247, 6.532, 5.529], [-4.625, 6.532, 5.529], [-9.247, 13.068, 5.529], [-0.003, 6.532, 5.529], [-6.933, 6.537, 7.754], [-2.311, 6.537, 7.754], [-11.555, 6.537, 7.754], [2.311, 6.537, 7.754], [-6.933, 9.805, 7.754], [-6.933, 3.268, 7.754], [2.311, 3.268, 7.754], [-2.311, 3.268, 7.754], [-9.242, 9.795, 10.037], [-4.643, 9.807, 10.049], [0.015, 3.25, 10.058], [-4.632, 3.263, 10.069], [-9.314, 6.532, 10.14], [-4.681, 6.528, 10.182], [-0.002, -0.011, 10.143], [0.026, 6.529, 10.18], [-7.289, 6.567, 12.733], [-2.323, 6.524, 12.405], [-11.655, 6.518, 12.65], [2.463, 6.474, 12.694], [-6.945, 9.818, 12.234], [-2.347, 9.788, 12.253], [-11.529, 9.751, 12.236], [-2.3, 3.266, 12.254], [-5.196, 15.152, 15.071], [-5.874, 12.671, 14.926], [-6.616, 10.283, 15.136], [-2.764, 14.477, 14.954], [-7.636, 15.819, 15.124], [-8.361, 13.424, 14.929], [-9.047, 10.942, 15.066], [-10.024, 16.497, 15.096], [-10.776, 14.151, 14.921], [-11.49, 11.63, 14.952], [-12.474, 17.153, 15.099], [-13.249, 14.807, 15.063], [-9.32, 18.879, 15.037], [-14.859, 17.829, 15.069], [-15.644, 15.481, 15.11], [-11.756, 19.586, 14.87], [-3.469, 11.948, 14.923], [-18.086, 16.137, 15.082], [-14.161, 20.287, 15.03], [-3.59, 15.935, 16.664], [-4.338, 13.551, 16.615], [-5.042, 11.205, 16.646], [-5.781, 8.713, 16.666], [-6.037, 16.698, 16.662], [-6.754, 14.235, 16.635], [-7.496, 11.867, 16.637], [-8.463, 17.39, 16.667], [-9.2, 14.891, 16.647], [-9.908, 12.544, 16.608], [-10.909, 18.058, 16.643], [-11.611, 15.603, 16.664], [-12.346, 13.229, 16.614], [-13.312, 18.754, 16.642], [-14.056, 16.317, 16.69], [-14.796, 13.88, 16.64], [-15.768, 19.411, 16.615], [-16.501, 17.032, 16.666], [-17.212, 14.576, 16.643], [-5.178, 15.113, 18.353], [-5.908, 12.705, 18.353], [-6.638, 10.297, 18.353], [-2.746, 14.425, 18.353], [-7.611, 15.801, 18.353], [-8.341, 13.393, 18.353], [-9.07, 10.985, 18.353], [-10.044, 16.49, 18.353], [-10.773, 14.081, 18.353], [-11.503, 11.673, 18.353], [-12.476, 17.178, 18.353], [-13.206, 14.769, 18.353], [-9.314, 18.898, 18.353], [-14.909, 17.866, 18.353], [-15.639, 15.457, 18.353], [-11.746, 19.586, 18.353], [-3.475, 12.017, 18.353], [-18.071, 16.145, 18.353], [-14.179, 20.274, 18.353], [-3.597, 15.974, 20.086], [-4.327, 13.565, 20.086], [-5.056, 11.157, 20.086], [-5.786, 8.749, 20.086], [-6.03, 16.662, 20.086], [-6.759, 14.253, 20.086], [-7.489, 11.845, 20.086], [-8.462, 17.35, 20.086], [-9.192, 14.941, 20.086], [-9.922, 12.533, 20.086], [-10.895, 18.038, 20.086], [-11.625, 15.629, 20.086], [-12.354, 13.221, 20.086], [-13.328, 18.726, 20.086], [-14.057, 16.317, 20.086], [-14.787, 13.909, 20.086], [-15.76, 19.414, 20.086], [-16.49, 17.006, 20.086], [-17.22, 14.597, 20.086]]}, "notes_on_the_results": {"warnings": ["The ceramic's top, from which the height is taken, is at its highest Br, and 0.29 Å above the bare face's. Of the atoms in its outer 1 Å, 3 of 4 Br have risen by 0.25 to 0.30 Å. The rest have kept their heights within 0.1 Å."]}, "run_times": ["search of a film's placings with PET-MAD (108 atoms): 58 s on 16 vCPUs (AMD EPYC).", "r²SCAN+rVV10 relaxation of a slab (108 atoms): 1,210 s on 60 vCPUs (AMD EPYC).", "r²SCAN+rVV10 relaxation of a slab, 4 runs (32 to 76 atoms): 17 to 2,090 s each on 16 vCPUs (AMD EPYC, Intel Xeon).", "r²SCAN+rVV10 levels of a slab (108 atoms): 346 s on 60 vCPUs (Intel Xeon)."]}